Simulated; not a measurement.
{"formula": "K2Cu2HgBr6", "space_group": "C2/m", "property": "electric field gradients and quadrupole couplings", "method": {"name": "r²SCAN+rVV10", "program": "dft", "known_error": "These runs use's own PAW data, which differ from the ground state's."}, "notes": ["The gradients are for atoms at rest. Vzz is the tensor's principal value of largest size. A coupling is the size of eQVzz/h, for the isotope's tabulated quadrupole moment Q (Stone, IAEA, INDC(NDS)-0833, 2021). A site's number counts its element's sites in the structure's order.", "Spin–orbit coupling is left out, which can move the gradients at and beside Hg. In our tests it moved some heavy elements' by next to nothing, and Bi's in Bi₂Se₃ by over half.", "We haven't compared a gradient at Hg with measurement, so the known error doesn't cover it.", "The remaining notes are on the crystal's structure and ground state.", "r²SCAN binds monovalent Cu in halides too weakly against divalent Cu and the metal, by 0.3 to 0.5 eV for each Cu atom in our tests against measurement. So it makes the real CuCl, CuBr and CuI unstable, and halides with less Cu too stable.", "r²SCAN+rVV10 puts Cu's and Ag's filled d levels too high, so such a compound's gap is typically 1 to 2 eV too narrow, and can close."], "structure": {"cell": {"a": 13.463, "b": 7.535, "c": 7.49, "beta": 120.53}, "sites": [["K", "4i", 0.2387, 0, 0.7101], ["Cu", "4i", 0.45, 0, 0.3006], ["Hg", "2a", 0, 0, 0], ["Br", "4i", 0.2499, 0, 0.1507], ["Br", "8j", 0.0586, 0.2495, 0.3106]], "relaxed_in": "r²SCAN+rVV10", "starting_structure": "a calculated one from the Alexandria database"}, "values": {"sites": {"K": {"Vzz_1e21_V_per_m2": -0.66, "asymmetry": 0.32, "isotope": "39K", "quadrupole_coupling_size_MHz": 0.961, "highest_NQR_line_MHz": 0.489}, "Cu": {"Vzz_1e21_V_per_m2": 9.45, "asymmetry": 0.07, "isotope": "63Cu", "quadrupole_coupling_size_MHz": 50.3, "highest_NQR_line_MHz": 25.2}, "Hg": {"Vzz_1e21_V_per_m2": 17.3, "asymmetry": 0.15, "Vzz_axis": "towards a neighbouring Br", "isotope": "201Hg", "quadrupole_coupling_size_MHz": 162, "highest_NQR_line_MHz": 81.1}, "Br1": {"Vzz_1e21_V_per_m2": 26.2, "asymmetry": 0.11, "isotope": "79Br", "quadrupole_coupling_size_MHz": 196, "highest_NQR_line_MHz": 98.0}, "Br2": {"Vzz_1e21_V_per_m2": 23.8, "asymmetry": 0.61, "isotope": "79Br", "quadrupole_coupling_size_MHz": 178, "highest_NQR_line_MHz": 94.4}}}, "ground_state": {"method": "r²SCAN+rVV10", "program": "dft", "energy_above_hull_meV_per_atom": 60, "magnetic_order": "none"}, "run_times": {"this_property": ["r²SCAN+rVV10 single point with electric field gradients (11 atoms, 120 k-points): 37 s on 4 vCPUs (Intel Xeon)."]}}